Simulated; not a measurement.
{"formula": "Sc3RuAl3Sn2", "space_group": "P-62m", "property": "Bader charges", "method": {"name": "r²SCAN, with Bader's analysis of the density", "program": "our DFT code", "known_error": "In our tests on over 100 crystals, our DFT code's and VASP's mean charges of an element differed by 0.01 e in the median, and by about 0.3 e at most, in perchlorates, where our DFT code's match a calculation with all the electrons."}, "notes": ["A Bader charge is not an oxidation state: in a salt it's usually smaller, and in an alloy it also counts how the atoms share the space.", "Our own script averages the atoms' charges, and gives any maximum of the density on a bond between two like atoms of a non-metal or metalloid to those atoms.", "Electrons between the atoms, as in an electride, count as an atom's unless the density has a maximum there.", "The values leave out spin–orbit coupling."], "structure": {"cell": {"a": 6.974, "c": 4.185}, "sites": [["Sc", "3f", 0.3942, 0, 0], ["Ru", "1a", 0, 0, 0], ["Al", "3g", 0.7773, 0, 0.5], ["Sn", "2d", "1/3", "2/3", 0.5]], "relaxed_in": "r²SCAN", "starting_structure": "a calculated one from the Alexandria database"}, "values": {"mean_charges_e": {"Sc": 1.52, "Ru": -3.89, "Al": 1.23, "Sn": -2.17}, "mean_basin_volumes_Å3": {"Sc": 12.2, "Ru": 35.1, "Al": 11.2, "Sn": 35.5}}, "ground_state": {"method": "r²SCAN", "program": "our DFT code", "energy_above_hull_meV_per_atom": 33, "magnetic_order": "none"}, "run_times": {"this_property": ["Our DFT code, r²SCAN single point with Bader charges (9 atoms, 588 k-points): 28 s on 4 vCPUs (AMD EPYC)."]}}